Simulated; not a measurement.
{"formula": "Li8GeO6", "space_group": "P6_3cm", "property": "dielectric response", "method": {"name": "r²SCAN perturbation theory, at 0 K", "program": "dft", "known_error": "In our tests against measurements, in r²SCAN, electronic permittivities of main-group and closed-shell compounds were typically 4% too high (65 crystals), and static ones under 20 were 4% off (85, mostly measured at room temperature)."}, "notes": ["The indices and the reflectance, at normal incidence, hold well below the gap and above the vibrations, and the polarisability is by Clausius and Mossotti's relation. A single permittivity is a mean over directions, and the single index and the reflectance follow from the mean electronic permittivity. The principal indices are listed lowest first, and the birefringence is their spread.", "Tensors have x along a and y in the plane of a and b, and a Born tensor is that of the atom at its site's listed position, with a row for each direction of the field. An element's sites are numbered in the structure's order.", "The listed frequencies are harmonic, at Γ and transverse, with each degenerate set given once. Stability away from Γ wasn't calculated.", "The static permittivity is for a cell that keeps its shape, so it leaves out any part from a piezoelectric strain.", "The remaining notes are on the crystal's structure and ground state.", "The gap in r²SCAN is typically 20 to 30% too narrow, by our tests."], "caution": "The crystal's structure or ground state is in some doubt; see the notes after the results.", "structure": {"cell": {"a": 5.473, "c": 10.673}, "sites": [["Li", "4b", "1/3", "2/3", 0], ["Li", "6c", 0.3125, 0, 0.1399], ["Li", "6c", 0.3969, 0, 0.7793], ["Ge", "2a", 0, 0, 0.4108], ["O", "2a", 0, 0, 0.2427], ["O", "4b", "1/3", "2/3", 0.1911], ["O", "6c", 0.3065, 0, 0.9578]], "relaxed_in": "r²SCAN", "starting_structure": "a measured one from the Crystallography Open Database"}, "values": {"static_permittivity": 7.18, "electronic_permittivity": 2.76, "ionic_permittivity": 4.42, "refractive_index": 1.66, "principal_refractive_indices": [1.659, 1.659, 1.664], "birefringence": 0.006, "reflectance_below_the_gap": 0.062, "electronic_polarisability_Å3_per_formula_unit": 12.2, "static_permittivity_tensor": [[7.24, 0, 0], [0, 7.24, 0], [0, 0, 7.06]], "electronic_permittivity_tensor": [[2.75, 0, 0], [0, 2.75, 0], [0, 0, 2.77]], "born_charges_e": [{"site": "Li1", "mean": 1.03, "tensor": [[1.02, -0.13, 0], [0.13, 1.02, 0], [0, 0, 1.04]]}, {"site": "Li2", "mean": 0.95, "tensor": [[0.91, 0, 0.07], [0, 0.93, 0], [-0.07, 0, 1.0]]}, {"site": "Li3", "mean": 0.92, "tensor": [[1.01, 0, -0.12], [0, 0.89, 0], [-0.09, 0, 0.84]]}, {"site": "Ge", "mean": 2.84, "tensor": [[2.83, 0, 0], [0, 2.83, 0], [0, 0, 2.86]]}, {"site": "O1", "mean": -1.77, "tensor": [[-1.57, 0, 0], [0, -1.57, 0], [0, 0, -2.18]]}, {"site": "O2", "mean": -1.81, "tensor": [[-1.86, 0.03, 0], [-0.03, -1.86, 0], [0, 0, -1.7]]}, {"site": "O3", "mean": -1.7, "tensor": [[-2.05, 0, -0.22], [0, -1.42, 0], [-0.24, 0, -1.63]]}], "infrared_active_frequencies_cm-1": [191, 218, 248, 283, 314, 333, 389, 400, 410, 419, 449, 461, 465, 465, 484, 517, 555, 572, 621, 642, 680, 746, 766], "permittivity_that_each_adds": [0.06, 0.05, 0.76, 0.02, 0.5, 0.26, 0.08, 0.02, 0.04, 0.35, 0.52, 0.19, 0.02, 0.0, 0.85, 0.14, 0.21, 0.06, 0.02, 0.01, 0.08, 0.17, 0.01], "other_optical_frequencies_cm-1": [120, 159, 163, 227, 228, 257, 264, 284, 292, 304, 311, 334, 340, 347, 378, 379, 412, 431, 434, 443, 463, 477, 480, 489, 501, 524, 559, 584, 603, 615, 636, 671, 745, 752, 783], "highest_polar_longitudinal_frequency_cm-1": 820}, "ground_state": {"method": "r²SCAN", "program": "dft", "energy_above_hull_meV_per_atom": 4, "magnetic_order": "none"}, "notes_on_the_results": {"notes": ["Of the 4.42 that the ions add to the mean permittivity, 0.85 comes from the vibration at 484 cm⁻¹ (kinetic energy 64% Li and 35% O), 0.76 from that at 248 cm⁻¹ (64% Li and 34% O) and 0.52 from that at 449 cm⁻¹ (71% O and 27% Li). The polar vibrations' mean frequency, weighted by what each adds and taken over inverse squares, is 363 cm⁻¹.", "The lowest optical vibration's kinetic energy is 53% Ge and 38% O, and the highest one's 82% O and 12% Li.", "The remaining notes are on the crystal's structure and ground state.", "Learned potentials relaxed some other structures of this formula and put them higher, and DFT didn't calculate them, so one may still be lower."]}, "run_times": {"this_property": ["r²SCAN DFPT Γ-point phonons, permittivity and Born charges with their ground state (30 atoms, 75 k-points, further k-points of its own for the field's response): 2.3 min on 4 vCPUs (Intel Xeon 6975P-C)."]}}